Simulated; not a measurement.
{"formula": "AlNbO4", "space_group": "C2/m", "property": "infrared spectrum", "method": {"name": "r²SCAN, from the harmonic vibrations at Γ and the Born charges", "program": "dft", "known_error": "In our tests of r²SCAN on 200 measured infrared and Raman lines of 41 crystals, half of the frequencies were within 1.6% and nine in ten within 7%, soft ones worst, but no intensity was compared with a measurement."}, "notes": ["By symmetry, the optical modes are 24Ag + 12Bg, seen in Raman spectra alone; and 11Au + 22Bu, seen in infrared spectra alone.", "Only a few kinds of bond are examined in naming a mode's motion, so it may also stretch others.", "The lines are at their harmonic, transverse frequencies. Stability away from Γ wasn't calculated. Intensities are areas, averaged over directions and for a mole of the formula as it's written. A relative one has the largest as 100, and is null where symmetry forbids the line. Brackets give the direction of the field that is absorbed. Only the main shares of the kinetic energy are given.", "The remaining notes are on the crystal's structure and ground state.", "A crystal with this formula and space group has been made, but this one began from another, predicted structure, and needn't have the same arrangement of atoms.", "In a wide-gap oxide of Ti, V, Nb, Ta, Mo or W, the gap in r²SCAN is typically 0 to 15% below the measured edge of absorption, by our tests."], "caution": "The crystal's structure or ground state is in some doubt; see the notes after the results.", "values": {"infrared_active_lines": 33, "strongest_line_cm-1": 509, "its_intensity_km_per_mol": 1469, "total_intensity_km_per_mol": 7252, "highest_polar_longitudinal_frequency_cm-1": 1041, "lines": [{"frequency_cm-1": 75, "symmetry": "Bg", "relative_intensity": null, "raman_active": true, "kinetic_energy": "Nb 58%, O 27%"}, {"frequency_cm-1": 75, "symmetry": "Ag", "relative_intensity": null, "raman_active": true, "kinetic_energy": "Nb 56%, O 28%, Al 15%"}, {"frequency_cm-1": 120, "symmetry": "Au (∥ b)", "relative_intensity": 0, "raman_active": false, "kinetic_energy": "Nb 74%, O 18%"}, {"frequency_cm-1": 134, "symmetry": "Bg", "relative_intensity": null, "raman_active": true, "kinetic_energy": "Nb 84%"}, {"frequency_cm-1": 155, "symmetry": "Bu (⊥ b)", "relative_intensity": 0, "raman_active": false, "kinetic_energy": "Nb 53%, O 33%"}, {"frequency_cm-1": 156, "symmetry": "Ag", "relative_intensity": null, "raman_active": true, "kinetic_energy": "Nb 64%, O 23%"}, {"frequency_cm-1": 168, "symmetry": "Ag", "relative_intensity": null, "raman_active": true, "kinetic_energy": "Nb 72%, Al 15%"}, {"frequency_cm-1": 178, "symmetry": "Ag", "relative_intensity": null, "raman_active": true, "kinetic_energy": "O 69%, Nb 20%"}, {"frequency_cm-1": 184, "symmetry": "Bg", "relative_intensity": null, "raman_active": true, "kinetic_energy": "O 47%, Al 28%, Nb 26%"}, {"frequency_cm-1": 185, "symmetry": "Bu (⊥ b)", "relative_intensity": 0, "raman_active": false, "kinetic_energy": "Nb 66%, O 26%"}, {"frequency_cm-1": 202, "symmetry": "Ag", "relative_intensity": null, "raman_active": true, "kinetic_energy": "O 48%, Nb 44%"}, {"frequency_cm-1": 209, "symmetry": "Au (∥ b)", "relative_intensity": 6, "raman_active": false, "kinetic_energy": "Nb 34%, Al 33%, O 32%"}, {"frequency_cm-1": 217, "symmetry": "Ag", "relative_intensity": null, "raman_active": true, "kinetic_energy": "O 76%"}, {"frequency_cm-1": 238, "symmetry": "Bg", "relative_intensity": null, "raman_active": true, "kinetic_energy": "O 63%, Al 32%"}, {"frequency_cm-1": 243, "symmetry": "Au (∥ b)", "relative_intensity": 9, "raman_active": false, "kinetic_energy": "O 42%, Al 32%, Nb 26%"}, {"frequency_cm-1": 250, "symmetry": "Bu (⊥ b)", "relative_intensity": 11, "raman_active": false, "kinetic_energy": "O 83%"}, {"frequency_cm-1": 254, "symmetry": "Au (∥ b)", "relative_intensity": 0, "raman_active": false, "kinetic_energy": "O 96%"}, {"frequency_cm-1": 263, "symmetry": "Bu (⊥ b)", "relative_intensity": 0, "raman_active": false, "kinetic_energy": "O 74%, Nb 19%"}, {"frequency_cm-1": 277, "symmetry": "Bg", "relative_intensity": null, "raman_active": true, "kinetic_energy": "O 90%"}, {"frequency_cm-1": 285, "symmetry": "Au (∥ b)", "relative_intensity": 4, "raman_active": false, "kinetic_energy": "O 92%"}, {"frequency_cm-1": 290, "symmetry": "Bu (⊥ b)", "relative_intensity": 15, "raman_active": false, "kinetic_energy": "O 90%"}, {"frequency_cm-1": 294, "symmetry": "Bu (⊥ b)", "relative_intensity": 8, "raman_active": false, "kinetic_energy": "O 94%"}, {"frequency_cm-1": 294, "symmetry": "Bg", "relative_intensity": null, "raman_active": true, "kinetic_energy": "O 76%"}, {"frequency_cm-1": 301, "symmetry": "Ag", "relative_intensity": null, "raman_active": true, "kinetic_energy": "O 62%, Al 34%"}, {"frequency_cm-1": 301, "symmetry": "Ag", "relative_intensity": null, "raman_active": true, "kinetic_energy": "O 94%"}, {"frequency_cm-1": 309, "symmetry": "Bg", "relative_intensity": null, "raman_active": true, "kinetic_energy": "O 60%, Al 37%"}, {"frequency_cm-1": 316, "symmetry": "Au (∥ b)", "relative_intensity": 1, "raman_active": false, "kinetic_energy": "O 56%, Al 43%"}, {"frequency_cm-1": 321, "symmetry": "Ag", "relative_intensity": null, "raman_active": true, "kinetic_energy": "O 86%"}, {"frequency_cm-1": 331, "symmetry": "Bu (⊥ b)", "relative_intensity": 8, "raman_active": false, "kinetic_energy": "O 68%, Nb 20%"}, {"frequency_cm-1": 345, "symmetry": "Bg", "relative_intensity": null, "raman_active": true, "kinetic_energy": "O 59%, Al 40%"}, {"frequency_cm-1": 346, "symmetry": "Au (∥ b)", "relative_intensity": 25, "raman_active": false, "kinetic_energy": "O 59%, Al 40%"}, {"frequency_cm-1": 356, "symmetry": "Bu (⊥ b)", "relative_intensity": 3, "raman_active": false, "kinetic_energy": "O 80%"}, {"frequency_cm-1": 360, "symmetry": "Ag", "relative_intensity": null, "raman_active": true, "kinetic_energy": "O 79%, Al 18%"}, {"frequency_cm-1": 384, "symmetry": "Bu (⊥ b)", "relative_intensity": 3, "raman_active": false, "kinetic_energy": "Al 44%, O 43%"}, {"frequency_cm-1": 398, "symmetry": "Bu (⊥ b)", "relative_intensity": 8, "raman_active": false, "kinetic_energy": "O 57%, Al 33%"}, {"frequency_cm-1": 400, "symmetry": "Ag", "relative_intensity": null, "raman_active": true, "kinetic_energy": "O 68%, Al 27%", "motion": "stretches Al–O"}, {"frequency_cm-1": 415, "symmetry": "Ag", "relative_intensity": null, "raman_active": true, "kinetic_energy": "O 91%"}, {"frequency_cm-1": 425, "symmetry": "Bu (⊥ b)", "relative_intensity": 57, "raman_active": false, "kinetic_energy": "O 75%, Al 20%", "motion": "stretches Al–O"}, {"frequency_cm-1": 457, "symmetry": "Ag", "relative_intensity": null, "raman_active": true, "kinetic_energy": "O 66%, Nb 18%, Al 16%"}, {"frequency_cm-1": 465, "symmetry": "Bu (⊥ b)", "relative_intensity": 8, "raman_active": false, "kinetic_energy": "O 76%, Al 20%", "motion": "stretches Al–O"}, {"frequency_cm-1": 469, "symmetry": "Ag", "relative_intensity": null, "raman_active": true, "kinetic_energy": "O 77%, Al 19%", "motion": "stretches Al–O"}, {"frequency_cm-1": 470, "symmetry": "Bu (⊥ b)", "relative_intensity": 1, "raman_active": false, "kinetic_energy": "O 40%, Al 38%, Nb 22%"}, {"frequency_cm-1": 474, "symmetry": "Ag", "relative_intensity": null, "raman_active": true, "kinetic_energy": "Al 42%, O 38%, Nb 20%"}, {"frequency_cm-1": 485, "symmetry": "Ag", "relative_intensity": null, "raman_active": true, "kinetic_energy": "O 44%, Al 34%, Nb 22%"}, {"frequency_cm-1": 500, "symmetry": "Bu (⊥ b)", "relative_intensity": 11, "raman_active": false, "kinetic_energy": "Al 42%, O 32%, Nb 26%"}, {"frequency_cm-1": 507, "symmetry": "Bg", "relative_intensity": null, "raman_active": true, "kinetic_energy": "O 84%", "motion": "stretches Al–O"}, {"frequency_cm-1": 509, "symmetry": "Au (∥ b)", "relative_intensity": 100, "raman_active": false, "kinetic_energy": "O 86%", "motion": "stretches Al–O"}, {"frequency_cm-1": 519, "symmetry": "Bu (⊥ b)", "relative_intensity": 54, "raman_active": false, "kinetic_energy": "O 58%, Al 37%", "motion": "stretches Al–O"}, {"frequency_cm-1": 530, "symmetry": "Bu (⊥ b)", "relative_intensity": 6, "raman_active": false, "kinetic_energy": "O 89%"}, {"frequency_cm-1": 532, "symmetry": "Bg", "relative_intensity": null, "raman_active": true, "kinetic_energy": "O 89%", "motion": "stretches Al–O"}, {"frequency_cm-1": 533, "symmetry": "Au (∥ b)", "relative_intensity": 3, "raman_active": false, "kinetic_energy": "O 89%", "motion": "stretches Al–O"}, {"frequency_cm-1": 534, "symmetry": "Ag", "relative_intensity": null, "raman_active": true, "kinetic_energy": "O 87%"}, {"frequency_cm-1": 546, "symmetry": "Ag", "relative_intensity": null, "raman_active": true, "kinetic_energy": "O 61%, Al 35%"}, {"frequency_cm-1": 558, "symmetry": "Bu (⊥ b)", "relative_intensity": 24, "raman_active": false, "kinetic_energy": "O 71%, Al 27%"}, {"frequency_cm-1": 563, "symmetry": "Ag", "relative_intensity": null, "raman_active": true, "kinetic_energy": "O 71%, Al 26%", "motion": "stretches Al–O"}, {"frequency_cm-1": 569, "symmetry": "Bu (⊥ b)", "relative_intensity": 3, "raman_active": false, "kinetic_energy": "O 73%, Al 27%"}, {"frequency_cm-1": 627, "symmetry": "Ag", "relative_intensity": null, "raman_active": true, "kinetic_energy": "O 56%, Al 39%", "motion": "stretches Al–O"}, {"frequency_cm-1": 695, "symmetry": "Au (∥ b)", "relative_intensity": 2, "raman_active": false, "kinetic_energy": "O 97%", "motion": "stretches Nb–O"}, {"frequency_cm-1": 697, "symmetry": "Bg", "relative_intensity": null, "raman_active": true, "kinetic_energy": "O 97%", "motion": "stretches Nb–O"}, {"frequency_cm-1": 730, "symmetry": "Au (∥ b)", "relative_intensity": 28, "raman_active": false, "kinetic_energy": "O 97%", "motion": "stretches Nb–O"}, {"frequency_cm-1": 731, "symmetry": "Bg", "relative_intensity": null, "raman_active": true, "kinetic_energy": "O 98%", "motion": "stretches Nb–O"}, {"frequency_cm-1": 765, "symmetry": "Ag", "relative_intensity": null, "raman_active": true, "kinetic_energy": "O 90%", "motion": "stretches Nb–O"}, {"frequency_cm-1": 779, "symmetry": "Bu (⊥ b)", "relative_intensity": 34, "raman_active": false, "kinetic_energy": "O 94%", "motion": "stretches Nb–O and Al–O"}, {"frequency_cm-1": 808, "symmetry": "Ag", "relative_intensity": null, "raman_active": true, "kinetic_energy": "O 91%", "motion": "stretches Nb–O"}, {"frequency_cm-1": 818, "symmetry": "Bu (⊥ b)", "relative_intensity": 9, "raman_active": false, "kinetic_energy": "O 96%", "motion": "stretches Nb–O and Al–O"}, {"frequency_cm-1": 922, "symmetry": "Ag", "relative_intensity": null, "raman_active": true, "kinetic_energy": "O 92%", "motion": "stretches Nb–O and Al–O"}, {"frequency_cm-1": 933, "symmetry": "Bu (⊥ b)", "relative_intensity": 51, "raman_active": false, "kinetic_energy": "O 94%", "motion": "stretches Nb–O and Al–O"}, {"frequency_cm-1": 935, "symmetry": "Ag", "relative_intensity": null, "raman_active": true, "kinetic_energy": "O 92%", "motion": "stretches Nb–O and Al–O"}, {"frequency_cm-1": 1034, "symmetry": "Bu (⊥ b)", "relative_intensity": 0, "raman_active": false, "kinetic_energy": "O 87%", "motion": "stretches Nb–O and Al–O"}]}, "structure": {"cell": {"a": 12.052, "b": 3.76, "c": 13.015, "beta": 106.65}, "sites": [["Al", "4i", 0.0946, 0, 0.3439], ["Al", "4i", 0.195, 0, 0.1537], ["Nb", "4i", 0.1074, 0, 0.8655], ["Nb", "4i", 0.1979, 0, 0.6347], ["O", "4i", 0.0573, 0, 0.188], ["O", "4i", 0.0621, 0, 0.683], ["O", "4i", 0.1332, 0, 0.0086], ["O", "4i", 0.1379, 0, 0.4924], ["O", "4i", 0.258, 0, 0.3223], ["O", "4i", 0.269, 0, 0.8289], ["O", "4i", 0.3522, 0, 0.1469], ["O", "4i", 0.3693, 0, 0.6525]], "relaxed_in": "r²SCAN", "starting_structure": "a calculated one from the Materials Project"}, "ground_state": {"method": "r²SCAN", "program": "dft", "energy_above_hull_meV_per_atom": 39, "magnetic_order": "none"}, "notes_on_the_results": {"notes": ["The Born charges, as means over directions and each element's atoms, are 3.47 for Al, 5.58 for Nb and −2.26 for O. A line's dipole needn't follow from the mean Born charges, since their principal values run from 4.52 to 6.80 for Nb and from −5.18 to −0.96 for O.", "The remaining notes are on the crystal's structure and ground state.", "The crystal lies 39 meV per atom above another structure of this formula, one from the Materials Project in space group C2/m too but with its atoms arranged differently."]}, "run_times": {"this_property": ["r²SCAN DFPT Γ-point phonons, permittivity and Born charges with their ground state (24 atoms, 36 k-points, further k-points of its own for the field's response): 32 s on 16 vCPUs (Intel Xeon)."]}}